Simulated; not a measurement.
{"property": "binding of a point defect to a dislocation", "host": "SiC", "host_structure": "4H", "dislocation": "basal 30° Shockley partial", "burgers_vector": "1/3⟨1-100⟩, 1.78 Å long", "line": "⟨11-20⟩", "glide_plane": "(0001)", "core": "Si core", "form": "glide set, with its core atoms paired along the line", "defect": "interstitial Ni", "series": ["Interstitials at the basal 30° Shockley partial (Si core) in 4H-SiC, by defect", "Interstitial Ni at the dislocations of 4H-SiC, by dislocation"], "definition": "The defect's energy in the perfect crystal less that at its best place found at the core, each over the same cell without it, so that a positive value means attraction. The defect is defined by the atoms added and removed, and may take any shape. The main value has the Fermi level at the middle of each method's own gap, and on each side the charge that HSE06 makes stable there, among those found. The cores' own bands keep their filling.", "cell": "A periodic cell of 896 atoms, 12.3 Å long along the line, has two straight dislocations of opposite sign, joined by a ribbon of single Shockley stacking fault. Each lies 17 Å from the nearest other, and the cell was strained to cancel its mean stress, except along the line. The two cores are chemically unlike. One dislocation takes the defect.", "method": "Plane-wave PAW DFT in our DFT code, at 0 K, with no vibrations or spin–orbit coupling. Every run has a cutoff of 330 eV (the middle of its fade, and below the program's default for many elements) and Gaussian smearing of 0.01 eV. r²SCAN relaxed the structures, at its own lattice. The values in HSE06 and a dielectric-dependent r²SCAN hybrid (15.1% exact exchange, which is 1/ε∞ in r²SCAN) are single points on those. Each supercell's energy follows our DFT code's search for lower electronic states, magnetic ones included. The reference is a perfect supercell of 896 atoms with the same length along the line. Forces are under 0.02 eV/Å, at the k-point (¼, ¼, ¼). Charged cells have Kumagai and Oba's correction, with r²SCAN's static permittivity (a mean of 10.0), and the two cells are aligned by the potential at the atoms farthest from the cores. A charge counts only where our own test finds its carriers bound to the defect, and not spread through the cell or along a core. A carrier that only a hybrid's own relaxation would trap is missed.", "search": "At the core the learned potential PET-OMat made 96 relaxations, from unlike hollows and other places and from random leaps. At each charge of the main search another learned potential relaxed 76 starts. In 128 more in all, the interstitial had changed places with a near atom. DFT relaxed 10 structures: the lowest of those, and at other charges its own lowest and some with a bond opened. The perfect crystal was searched likewise, with 9 in DFT.", "known_errors": "This kind of calculation missed its small check against measurements. In Si, r²SCAN binds neutral O 44% and neutral B 90% more strongly than measured, and neutral Au 53% more weakly, though measurements average over sites. A weaker check of sites, mostly against images of nitride alloys, passed with 9 of 10: in eight cases in GaN, AlN and diamond (four from one experiment) r²SCAN puts the solute on the observed side of the core, as its size alone would, and in GaN it picks the dislocation that gathers more Al, but not the one that gathers more Mg. Binding energies in other hosts, and the charge levels, are unchecked. In 15 repeats, a cell with 1.8 times the atoms changed r²SCAN's binding by 0.025 eV (3%) on average, and by up to 0.08 eV (20%) for a charged dopant in GaAs. In 5, a longer line changed it by 0.016 eV (1%) on average. In 29 random cases, two searches from different seeds, one twice as wide and neither with exchanges of atoms, gave main values within 0.05 eV in 25. For a vacancy and an interstitial in SiC they differed by 0.6 and 0.7 eV (19 and 66%). In 6 cases the energy at some charge differed by over 0.1 eV, so the other charges and the levels are less sure. On 67 bindings in 14 semiconductors, r²SCAN in VASP differed by 0.024 eV (2%) on average, and at most by 0.18 eV (43%), for Cu in InP. That leaves out five in which VASP ended in another spin state, and those in which it gave no value. In 58 tests of r²SCAN, PBEsol and RPBE on small cells, these settings gave forces within 0.5% of those at 600 eV with the default cores.", "charge": {"at_the_core": 1, "in_the_perfect_crystal": 0}, "binding_energy_eV": {"r²SCAN": 0.83, "HSE06": 1.36, "dielectric-dependent r²SCAN hybrid": 1.22}, "agreement": "All find attraction. They span 0.53 eV, or 47% of their mean size.", "by_charge": {"+2": {"r²SCAN at the core": "4 C + 5 Si at 2.05–2.52 Å, 0.0 μB, but not stable while the clean core is neutral, so the core itself may hold these carriers", "r²SCAN in the perfect crystal": "6 C + 6 Si at 2.09–2.56 Å, 2.0 μB, and metastable, as freeing carriers to a band gains 0.13 eV"}, "+1": {"r²SCAN at the core": "5 C + 4 Si at 2.05–2.56 Å, 1.0 μB", "r²SCAN in the perfect crystal": "4 C + 5 Si at 1.90–2.36 Å, 1.0 μB", "binding_eV": {"r²SCAN": 1.9, "HSE06": 2.23}}, "0": {"r²SCAN at the core": "4 C + 5 Si at 2.04–2.50 Å, 0.0 μB", "r²SCAN in the perfect crystal": "4 C + 6 Si at 1.98–2.27 Å, 0.0 μB", "binding_eV": {"r²SCAN": 1.12, "HSE06": 1.17}}, "−2": {"r²SCAN at the core": "leaves electrons in a band", "r²SCAN in the perfect crystal": "leaves electrons in a band"}}, "charge_levels": {"about": "Transitions between the charges that count, in eV above the perfect crystal's valence edge, so with no shallow, hydrogen-like ones. HSE06 has only the charges that r²SCAN makes stable in or near its gap, at the core or in the crystal. The core's are given only within the window in which the clean core stays neutral, as judged by the clean array's bands and by opening a bond to trap two carriers.", "r²SCAN": {"crystal's_gap": 2.61, "in_the_perfect_crystal": {"+1/0": 0.23}, "window": [0.44, 2.44], "at_the_core": {"+1/0": 1.01}, "binding_eV_with_the_Fermi_level_at_the_window's_ends": [1.69, 1.12]}, "HSE06": {"crystal's_gap": 3.14, "in_the_perfect_crystal": {"+2/+1": 0.38, "+1/0": 0.7}, "window": [0.72, 2.96], "at_the_core": {"+1/0": 1.77}, "binding_eV_with_the_Fermi_level_at_the_window's_ends": [2.21, 1.17]}}, "by_place": {"about": "r²SCAN's binding at each unlike place that it relaxed, with the charge 0 there and in the perfect crystal.", "columns": ["x from the core's middle (Å)", "y", "the clean site's volume (% over the crystal's)", "nearest atoms", "binding (eV)"], "rows": [[-0.2, -0.8, 5.3, "4 C + 5 Si at 2.04–2.50 Å", 1.12], [0.2, -0.7, 7.0, "4 C + 4 Si at 2.03–2.39 Å", 1.09], [-0.6, 1.2, 1.7, "4 C + 5 Si at 1.99–2.36 Å", 0.38], [-0.8, -1.1, 3.6, "3 C + 5 Si at 1.97–2.37 Å", 0.29]]}, "structures_in_r²SCAN": {"about": "Of the main states. Atoms are given in Å from the guest, with z along the line, and at the core y normal to (0001). The crystal's nearest neighbours are 1.89 Å apart. An interstitial's clean site is the six nearest atoms of the clean cell. A Löwdin charge depends on its basis, and suits only a comparison of the two places.", "clean_core": {"period_ang": 6.16, "in_6.16_ang_of_line": {"rings_of_3_4_5_or_7_atoms": {"5": 3}, "atoms_without_their_four_usual_neighbours": {"Si bonded to 3 C and 1 Si": 2}}, "shortest_and_longest_bonds_ang": {"Si–C": [1.83, 1.99], "Si–Si": [2.36, 2.36]}, "least_and_greatest_bond_angle_deg": [91, 124]}, "at_the_core": {"ang_from_the_core's_middle": 0.6, "side": "away from the extra half-plane (stretched)", "clean_site's_Voronoi_volume_percent_over_the_crystal's": 6.2, "electron's_potential_energy_at_the_clean_site_over_the_far_atoms'_eV": 0.07, "nearest_atoms": "5 C + 4 Si at 2.05–2.56 Å", "host_atoms_that_moved_over_0.3_bonds": 0, "Lowdin_charge_e": 0.82, "moment_added_to_the_cell_muB": 1.0, "guest's_Hirshfeld_moment_muB": 0.73, "charge_correction_eV": 0.07, "atoms": ["Ni 0.00 0.00 0.00", "C 1.51 0.24 1.36", "C -1.66 0.26 -1.18", "Si -0.06 1.16 -1.90", "C 1.56 0.22 -1.67", "Si -0.10 1.13 2.04", "C -0.49 -2.22 0.75", "Si -1.49 -1.65 -0.92", "Si 1.39 -1.69 1.08", "C -1.73 0.23 1.87", "Si 2.47 0.89 -0.15", "Si -2.61 0.90 0.33", "Si 1.36 -1.66 -2.02", "Si -1.48 -1.63 2.20", "C 2.27 -2.30 -0.47", "C -0.48 -2.22 -2.36", "C -0.07 2.94 -1.48", "C -0.09 2.92 1.62"]}, "in_the_perfect_crystal": {"nearest_atoms": "4 C + 6 Si at 1.98–2.27 Å", "host_atoms_that_moved_over_0.3_bonds": 0, "Lowdin_charge_e": 0.68, "moment_added_to_the_cell_muB": 0.0, "relaxation_volume_from_the_cell's_pressure_ang3": 8.6, "atoms": ["Ni 0.00 0.00 0.00", "C 1.87 0.64 0.00", "C -0.94 0.64 1.62", "C -0.94 0.64 -1.62", "C 0.00 -2.00 0.00", "Si 0.92 1.29 1.60", "Si 0.92 1.29 -1.60", "Si -1.85 1.29 0.00", "Si 1.84 -1.33 0.00", "Si -0.92 -1.33 1.59", "Si -0.92 -1.33 -1.59"]}}, "run_times": ["r²SCAN relaxation of the host alone in the dipole's cell, with a search for lower electronic states, in our DFT code (896 atoms): 552 s on 32 vCPUs (AMD EPYC).", "a search of a defect's sites and shapes, with the learned potential PET-OMat, 2 runs (896 atoms): 313 to 459 s each on 16 vCPUs (AMD EPYC, Intel Xeon).", "r²SCAN relaxation of the defect in the dipole's cell, with a search for lower electronic states, in our DFT code, 10 runs (897 atoms): 1,150 to 1,880 s each on 32 vCPUs (AMD EPYC, Intel Xeon).", "relaxations with a learned potential, and not DFT, 14 runs (897 atoms): 12 to 47 s each on one shared H100.", "r²SCAN relaxation of the host after the guest has left, in the dipole's cell, with a search for lower electronic states, in our DFT code (896 atoms): 758 s on 32 vCPUs (AMD EPYC).", "HSE06 single point of the defect in the dipole's cell, with a search for lower electronic states, in our DFT code, 3 runs (897 atoms): 78 to 83 s each on one H200.", "HSE06 single point of the host alone in the dipole's cell, with a search for lower electronic states, in our DFT code (896 atoms): 57 s on one H200.", "r²SCAN relaxation of carriers that the clean core traps, in the dipole's cell, with a search for lower electronic states, in our DFT code, 2 runs (896 atoms): 548 to 551 s each on 32 vCPUs (AMD EPYC).", "HSE06 single point of carriers that the clean core traps, in the dipole's cell, with a search for lower electronic states, in our DFT code (896 atoms): 56 s on one H200.", "dielectric-dependent r²SCAN hybrid single point of the defect in the dipole's cell, with a search for lower electronic states, in our DFT code (897 atoms): 122 s on one H200.", "dielectric-dependent r²SCAN hybrid single point of the host alone in the dipole's cell, with a search for lower electronic states, in our DFT code (896 atoms): 78 s on one H200.", "r²SCAN relaxation of the host alone in the perfect supercell, with a search for lower electronic states, in our DFT code (896 atoms): 455 s on 32 vCPUs (AMD EPYC).", "r²SCAN relaxation of the defect in the perfect supercell, with a search for lower electronic states, in our DFT code, 9 runs (897 atoms): 999 to 2,860 s each on 32 vCPUs (AMD EPYC).", "HSE06 single point of the defect in the perfect supercell, with a search for lower electronic states, in our DFT code, 3 runs (897 atoms): 79 to 128 s each on one H200.", "HSE06 single point of the host alone in the perfect supercell, with a search for lower electronic states, in our DFT code (896 atoms): 61 s on one H200.", "dielectric-dependent r²SCAN hybrid single point of the defect in the perfect supercell, with a search for lower electronic states, in our DFT code (897 atoms): 96 s on one H200.", "dielectric-dependent r²SCAN hybrid single point of the host alone in the perfect supercell, with a search for lower electronic states, in our DFT code (896 atoms): 88 s on one H100."]}